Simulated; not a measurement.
{"formula": "Rb2NiCl7", "space_group": "C2/c", "property": "Bader charges", "method": {"name": "r²SCAN+U+rVV10 (U = 2.4 eV on Ni), with Bader's analysis of the density", "program": "our DFT code", "known_error": "In our tests on over 100 crystals, our DFT code's and VASP's mean charges of an element differed by 0.01 e in the median, and by about 0.3 e at most, in perchlorates, where our DFT code's match a calculation with all the electrons."}, "notes": ["Sites are numbered by element in the order of the structure's list, and are given only where an element's atoms differ by 0.05 e or more.", "A Bader charge is not an oxidation state: in a salt it's usually smaller, and in an alloy it also counts how the atoms share the space.", "Our own script averages the atoms' charges, and gives any maximum of the density on a bond between two like atoms of a non-metal or metalloid to those atoms.", "The remaining notes are on the crystal's structure and ground state.", "In our tests on five chlorides and bromides, the gap in r²SCAN with a U was up to 1.5 eV too narrow.", "r²SCAN+U+rVV10 can choose the wrong magnetic order, or give one to a crystal that really has none."], "caution": "The crystal's structure or ground state is in some doubt; see the notes after the results.", "values": {"mean_charges_e": {"Rb": 0.88, "Ni": 1.15, "Cl": -0.42}, "charges_of_unlike_sites_e": {"Cl1": -0.67, "Cl2": -0.07, "Cl3": -0.48, "Cl4": -0.57}, "mean_basin_volumes_Å3": {"Rb": 28.5, "Ni": 10.2, "Cl": 29.6}}, "structure": {"cell": {"a": 10.69, "b": 9.399, "c": 11.174, "beta": 100.83}, "sites": [["Rb", "8f", 0.1933, 0.0323, 0.0392], ["Ni", "4e", 0, 0.2777, 0.25], ["Cl", "4e", 0, 0.0296, 0.25], ["Cl", "8f", 0.0048, 0.3357, 0.6588], ["Cl", "8f", 0.0848, 0.2898, 0.4451], ["Cl", "8f", 0.1927, 0.3252, 0.2069]], "relaxed_in": "r²SCAN+U+rVV10 (U = 2.4 eV on Ni)", "starting_structure": "a calculated one from the Alexandria database"}, "ground_state": {"method": "r²SCAN+U+rVV10", "program": "our DFT code", "energy_above_hull_meV_per_atom": 106, "magnetic_order": "ferromagnetic", "kind_of_order_is_decided_in_this_method": false}, "notes_on_the_results": {"notes": ["The remaining notes are on the crystal's structure and ground state.", "The magnetic order is undecided, since the lowest states are too close to rank with confidence.", "The gap depends on the order: in r²SCAN+U+rVV10 and on the same k-points, another state, with opposed spins and no net moment, has a gap that is 0.06 eV wider."]}, "run_times": {"this_property": ["Our DFT code, r²SCAN+U+rVV10 single point with Bader charges (20 atoms, 72 k-points, spin-polarised): 67 s on 16 vCPUs (Intel Xeon)."]}}